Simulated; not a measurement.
{"formula": "RbSr(CO3)F", "space_group": "P-6m2", "property": "spin–orbit splittings at the band edges", "method": {"name": "r²SCAN with spin–orbit coupling", "program": "dft", "known_error": "In our tests on 11 semiconductors with no atom heavier than tellurium, r²SCAN's split-off energies were typically 5% under the measured ones (in Carrier and Wei, arXiv:cond-mat/0403409), while its gaps are usually too narrow, and its spin splittings have had only one test against measurement (Sakano et al., arXiv:1205.3005)."}, "notes": ["The bands, and so the gap, were made self-consistent with spin–orbit coupling, with no atom moved.", "Coordinates of k are in the reciprocal axes of the conventional cell.", "The remaining notes are on the crystal's structure and ground state.", "The gap in r²SCAN is typically 20 to 30% too narrow, by our tests."], "structure": {"cell": {"a": 5.291, "c": 4.794}, "sites": [["Rb", "1a", 0, 0, 0], ["Sr", "1d", "1/3", "2/3", 0.5], ["C", "1f", "2/3", "1/3", 0.5], ["O", "3k", 0.8073, 0.1927, 0.5], ["F", "1c", "1/3", "2/3", 0]], "relaxed_in": "r²SCAN", "starting_structure": "a measured one from the Crystallography Open Database"}, "values": {"r²SCAN_gap_without_the_coupling_eV": 4.77, "r²SCAN_gap_with_the_coupling_eV": 4.77, "valence_top_at": "near k = (0, 0, 0.42)", "conduction_bottom_at": "Γ", "valence_spin_splitting_meV": 0, "valence_spin_splitting_coefficient_α_eV_Å": "under 0.05", "conduction_spin_splitting_meV": 0, "conduction_spin_splitting_coefficient_α_eV_Å": "under 0.05"}, "ground_state": {"method": "r²SCAN", "program": "dft", "energy_above_hull_meV_per_atom": 0, "magnetic_order": "none"}, "notes_on_the_results": {"notes": ["Without the coupling, neither edge is a threefold level that lies clear of the other bands, so no split-off energy is given.", "Spins at the valence edge: the band's two branches lie within 1 meV of each other. Near A they have no splitting that is linear in k, or one with a coefficient under 0.05 eV Å.", "Spins at the conduction edge: the band's two branches lie within 1 meV of each other. Near Γ they have no splitting that is linear in k, or one with a coefficient under 0.05 eV Å."]}, "run_times": {"this_property": ["r²SCAN+SOC single point with band energies (7 atoms, 5×5×5 k-mesh, with a search for the band edges over many further k-points): 11 s on 16 vCPUs (AMD EPYC)."]}}